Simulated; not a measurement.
{"formula": "La2Ta2O7F2", "space_group": "C2/m", "property": "lattice thermal conductivity", "of": {"temperature_K": 600}, "method": {"name": "the phonons' Boltzmann equation with three-phonon, four-phonon and isotope scattering, and wave-like tunnelling between branches, on forces from r²SCAN", "program": "The DFT code, phono3py 4.13 and FourPhonon 1.3, with our own scripts for the force constants", "known_error": "In our test of r²SCAN near 300 K on 7 crystals with such strongly damped phonons, it was typically a factor of 1.4 from the measured value, and mostly too low."}, "notes": ["The crystal is taken as perfectly ordered, and any mixing of its elements on one kind of site, as in a solid solution, would usually lower the conductivity, and greatly if their masses differ widely.", "The conductivity is a mean over directions, for the perfect lattice as it is at 0 K, whether or not that survives to this temperature.", "The force constants were fitted to the forces in 108 randomly displaced supercells, with Born charges found by perturbation theory with r²SCAN.", "The strongest bonds set the cubic forces' share, which says little of a loosely held atom.", "The carriers' medians are weighted by the heat that each mode carries, and that of the free path needn't be the product of the other two. These medians follow whichever modes still carry the heat, so more scattering can raise them.", "The carriers' speed along a direction is only its part that way, and the figures that name no direction are of the mean.", "Branches are counted from the lowest at each wavevector.", "The phonons' mesh has 702 wavevectors, and a listed mode's share of the heat is that of all its equivalent wavevectors together. The modes nearest Γ also stand for the longer waves that the mesh misses, so their shares, and those of the lowest frequencies, depend on the mesh.", "Tunnelling between branches is in the conductivity, and is left out of the shares of the heat and of the medians.", "Wavevectors q are in the reciprocal axes of the conventional cell.", "The values leave out spin–orbit coupling.", "The remaining notes are on the crystal's structure and ground state.", "In a wide-gap oxide of Ti, V, Nb, Ta, Mo or W, the gap in r²SCAN is typically 0 to 15% below the measured edge of absorption, by our tests."], "caution": "Some of these results are doubtful; see the notes after them.", "values": {"conductivity_W_per_m_K": 3.2, "conductivity_by_axis_W_per_m_K": {"a": 2.3, "b": 5.0, "c": 2.4}, "principal_conductivities_W_per_m_K": [2.0, 2.5, 5.0], "isotopically_pure_conductivity_W_per_m_K": 3.2, "conductivity_in_100_nm_grains_W_per_m_K": 2.7, "conductivity_by_axis_within_one_100_nm_grain_W_per_m_K": {"a": 1.9, "b": 4.4, "c": 2.0}, "frequency_below_which_heat_is_carried_in_100_nm_grains_cm-1": {"50%": 78, "90%": 380}, "percent_of_heat_by_the_lowest_three_branches_in_100_nm_grains": 54, "lattice_thermal_diffusivity_mm2_per_s": 1.2, "isochoric_heat_capacity_MJ_per_m3_K": 2.72, "heat_carriers": {"median_free_path_nm": 9.9, "median_speed_km_per_s": 2.6, "median_lifetime_ps": 3.0, "percent_of_heat_capacity_that_carries_half_the_heat": 1.7}, "heat_carriers_along_the_best_direction": {"median_speed_km_per_s": 2.5, "median_lifetime_ps": 2.4, "percent_of_heat_capacity_that_carries_half_the_heat": 1.5}, "heat_carriers_along_the_worst_direction": {"median_speed_km_per_s": 1.7, "median_lifetime_ps": 5.2, "percent_of_heat_capacity_that_carries_half_the_heat": 0.37}, "frequency_below_which_heat_is_carried_cm-1": {"50%": 67, "90%": 334}, "percent_of_heat_by_frequency_cm-1": {"0 to 100": 69, "100 to 200": 15, "200 to 300": 5, "300 to 400": 4, "400 to 500": 2, "500 to 600": 2, "over 600": 3}, "percent_of_heat_by_branch": {"1": 25, "2": 20, "3": 16, "4": 8, "5": 3, "6": 3, "7 to 39": 25}, "modes_that_carry_the_most_heat": [{"branch": 2, "at": "q = (1/3, 0, −1/9)", "equivalent_wavevectors": 2, "frequency_cm-1": 21, "speed_km_per_s": 2.6, "lifetime_ps": 56, "percent_of_heat": 1.9}, {"branch": 1, "at": "q = (0, 1/13, 0)", "equivalent_wavevectors": 2, "frequency_cm-1": 18, "speed_km_per_s": 2.7, "lifetime_ps": 58, "percent_of_heat": 1.9}, {"branch": 1, "at": "q = (0, 1/13, 1/9)", "equivalent_wavevectors": 4, "frequency_cm-1": 21, "speed_km_per_s": 2.5, "lifetime_ps": 34, "percent_of_heat": 1.7}, {"branch": 3, "at": "q = (1/3, 1/13, −1/9)", "equivalent_wavevectors": 4, "frequency_cm-1": 55, "speed_km_per_s": 5.5, "lifetime_ps": 6.0, "percent_of_heat": 1.5}, {"branch": 3, "at": "q = (0, 1/13, 1/9)", "equivalent_wavevectors": 4, "frequency_cm-1": 52, "speed_km_per_s": 5.9, "lifetime_ps": 5.5, "percent_of_heat": 1.5}, {"branch": 1, "at": "q = (0, 0, 1/9)", "equivalent_wavevectors": 2, "frequency_cm-1": 11, "speed_km_per_s": 1.8, "lifetime_ps": 110, "percent_of_heat": 1.4}, {"branch": 3, "at": "q = (1/3, 1/13, 0)", "equivalent_wavevectors": 4, "frequency_cm-1": 55, "speed_km_per_s": 5.6, "lifetime_ps": 5.2, "percent_of_heat": 1.3}, {"branch": 3, "at": "q = (0, 1/13, 0)", "equivalent_wavevectors": 2, "frequency_cm-1": 44, "speed_km_per_s": 6.4, "lifetime_ps": 6.5, "percent_of_heat": 1.3}], "heat_capacity_weighted_anharmonic_linewidth_percent_of_frequency": 5.3, "cubic_forces_at_classical_thermal_displacements_percent_of_harmonic": 19, "four_phonon_percent_of_heat_carrying_phonons_scattering": 10, "tunnelling_percent_of_conductivity": 21}, "structure": {"cell": {"a": 15.532, "b": 3.915, "c": 6.719, "beta": 114.54}, "sites": [["La", "4i", 0.2991, 0, 0.3013], ["Ta", "4i", 0.0377, 0, 0.3073], ["O", "2a", 0, 0, 0], ["O", "4i", 0.0823, 0, 0.6634], ["O", "4i", 0.1757, 0, 0.4279], ["O", "4i", 0.4531, 0, 0.6588], ["F", "4i", 0.2884, 0, 0.9193]], "relaxed_in": "r²SCAN", "starting_structure": "a guess, made by putting other elements into another crystal's structure, and relaxing or resizing it with learned potentials"}, "ground_state": {"method": "r²SCAN", "program": "dft", "energy_above_hull_meV_per_atom": 0, "magnetic_order": "none"}, "notes_on_the_results": {"notes": ["The direction of the lowest principal value lies 27° from the normal to b and c.", "The conductivity would be 10% higher without four-phonon scattering, and 1% lower in the relaxation-time approximation.", "Our own correction for the longest sound waves, which phono3py's mesh samples poorly, gives 8% of the conductivity.", "The grains' walls are taken to scatter every phonon. The conductivity in grains includes 0.65 W/(m K) of tunnelling, which was calculated again with the walls' scattering added to the modes' widths. The values by axis within one grain include tunnelling.", "Tunnelling isn't calculated again for the mean values without four-phonon scattering and with one isotope of each element, but is held at 0.65 W/(m K).", "By the fitted force constants, the lowest optical mode at Γ is 62 cm⁻¹, moving the atoms mostly along b, with 92% of its kinetic energy on Ta; and the lowest mode of the waves that double the cell, at q = (0, 0, 1/2), is 36 cm⁻¹, moving the atoms mostly along a, with 46% of its kinetic energy on Ta, 39% on La and 13% on O. Under 40 cm⁻¹ the fit can be off by tens of cm⁻¹, and can hide a weak instability. A mode can be low because its atoms are heavy, so these shares needn't show which atom is held most loosely.", "At 600 K its phonons are strongly damped. Heat then also shifts their frequencies, which is left out, and can change the value by a third or more.", "A separate calculation of its harmonic spectrum, by frozen waves, found no imaginary mode at its own wavevectors."]}, "run_times": {"this_property": ["Drawing of randomly displaced supercells: 3 s on 4 vCPUs (AMD EPYC).", "r²SCAN single point, 90 runs: from 13 s (39 atoms, 4 k-points) to 36 s (65 atoms, 4 k-points) on 4 vCPUs (AMD EPYC), summing to 34 min.", "r²SCAN single point, 22 runs: from 9 s (52 atoms, 2×2×2 k-mesh) to 16 s (65 atoms, 9 k-points) on 16 vCPUs (AMD EPYC), summing to 4.4 min.", "r²SCAN DFPT permittivity and Born charges with their ground state (13 atoms, 48 k-points, further k-points of its own for the field's response): 16 s on 16 vCPUs (AMD EPYC).", "phono3py and FourPhonon, phonon Boltzmann transport with three-phonon scattering and randomly sampled four-phonon processes, after a fit of force constants to given forces (13 atoms, 702 three-phonon q-points): 6.3 min on 16 vCPUs (AMD EPYC).", "Together these used 5.2 vCPU-hours."]}}